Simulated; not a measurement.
{"formula": "BaMg5Si3", "space_group": "Cmcm", "property": "optical response and colour of a metal", "method": {"name": "r²SCAN", "program": "dft", "known_error": "In our tests on 21 metals, its reflectance near 633 nm missed the measured one by 4 percentage points in the median, but by 19 to 28 in copper, TiN and AuAl₂, and in an earlier test by 38 in VN."}, "notes": ["The spectrum is that of independent particles, without local fields or spin–orbit coupling. The free electrons' damping isn't calculated, but taken as 0.1 eV. The transitions between bands are smeared by 0.1 eV, and their lifetimes, which would smooth peaks and dips, are left out.", "A reflectance is a flat surface's at normal incidence, and the colour is that of its mirror reflection in daylight. They and ε are means over polarisations. The film is free-standing and has that mean ε, and the sunlight is AM1.5G. The sphere is far smaller than the wavelength, and a value for a range is a mean over photon energy."], "caution": "Some of these results are doubtful; see the notes after them.", "structure": {"cell": {"a": 4.404, "b": 14.418, "c": 13.126}, "sites": [["Ba", "4c", 0, 0.1613, 0.25], ["Mg", "4a", 0, 0, 0], ["Mg", "8f", 0, 0.1935, 0.563], ["Mg", "8f", 0, 0.4495, 0.1413], ["Si", "4c", 0, 0.9, 0.25], ["Si", "8f", 0, 0.3775, 0.549]], "relaxed_in": "r²SCAN", "starting_structure": "a calculated one from the Alexandria database"}, "values": {"unscreened_plasma_energy_of_free_electrons_eV": null, "polarisation_of_plasmon_and_onset": "none, as they are those of the mean ε", "lowest_plasmon_eV": null, "interband_onset_eV": 0.5, "reflectance_percent": {"450 nm": 55, "550 nm": 54, "633 nm": 52, "650 nm": 51}, "permittivity_at_633_nm": {"ε1": 23, "ε2": 21}, "interband_ε2": {"0.5 eV": 0.95, "0.75 eV": 1.9, "1 eV": 2.8, "1.25 eV": 11, "1.5 eV": 19, "2 eV": 24, "3 eV": 25, "5 eV": 5.1}, "colour_CIELAB": {"L*": 78, "a*": 0, "b*": -1, "C*": 1}, "sunlight_absorbed_by_an_opaque_piece_percent": 49, "daylight_through_a_10_nm_film_percent": 16, "width_of_hyperbolic_range_eV": 0.0, "absorption_of_a_small_sphere_in_water_um2_per_um3": {"400 to 700 nm": 8.1, "700 to 1350 nm": 1.7}, "mean_interband_ε2_from_800_to_2500_nm": 6.8}, "ground_state": {"method": "r²SCAN", "program": "dft", "energy_above_hull_meV_per_atom": 37, "magnetic_order": "none"}, "notes_on_the_results": {"notes": ["In this method it is a semimetal, whose few free carriers depend on how the Fermi level is smeared. Their plasma energy comes out about 0.5 eV (0.5 along a, 0.6 along b and 0.4 along c), which is too rough to count as a value, and the plasmon gets none either.", "Up to 8 eV, the mean ε₂ of the transitions between bands has a local peak of 28 at 2.2 eV. It first reaches 1 at 0.50 eV.", "At 633 nm, depending on the polarisation, it reflects 52% along a, 49% along b and 54% along c, a contrast of 5 points.", "The absorption of a small sphere of it in water has no strong, clear peak between 0.5 and 5 eV, but rises to 84 μm² per μm³ by 5 eV. The sphere's plasmon needs ε₁ near −3.5 and a small ε₂.", "From 2.79 eV to 3.00 eV, ε₁ is negative for one polarisation and positive for another. But to count as hyperbolic it has to be larger in size than ε₂ in both, and no such range is 0.05 eV wide. Within that stretch it comes nearest at 2.92 eV, where ε is 2.3 + 30i along a, 2.6 + 25i along b and −2.8 + 25i along c.", "The remaining notes are on the crystal's structure and ground state.", "The ground state's bands, in r²SCAN, touch or overlap only slightly, and that functional can close a real gap."]}, "run_times": {"this_property": ["r²SCAN single point with independent-particle optics (18 atoms, 180 k-points, 127 empty bands): 17 min on 16 vCPUs (AMD EPYC)."]}}